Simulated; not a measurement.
{"formula": "Ga2TiF6", "space_group": "C2/m", "property": "relaxed structure and formation energy", "method": {"name": "r²SCAN+U+rVV10 (U = 1.4 eV on Ti)", "program": "dft", "known_error": "On oxides and halides with a U in our tests, it missed measured formation enthalpies by 0.03 eV per atom and volumes by 2% on average; but in 131 F-rich crystals, r²SCAN+rVV10, mostly without a U, made every volume smaller than the measured one, by 6% on average. Its competing phases and elements may have used any of our builds. Put on one zero, their energies agreed within 0.13 meV per atom in nine of ten, but about one magnetic run in fifty ended in another state."}, "notes": ["DFT took every step of the relaxation. No distortion of lower symmetry was looked for, except any that an order of spins or orbitals brings, so the crystal may be unstable against one.", "The hull is built from a list of measured and predicted phases of these elements, in the same method. Most of those were relaxed by a learned potential and then loosely by DFT, which in a few left the potential's cell as it was.", "The energies of the metals with a U, and of O₂, F₂ and Cl₂, each have a shift that is fitted to measured formation enthalpies.", "In our tests on fluorides of Cr and Co, the method favoured the metal's higher valence by about 0.2 eV per metal atom, which bears on the energy above the hull.", "A label such as F1 counts that element's sites, in the structure's order.", "The formation energy is relative to α-Ga, Ti's fitted energy and F₂'s fitted energy.", "Our list of phases has no other structure of this formula, so none was compared.", "In our tests on five chlorides and bromides, the gap in r²SCAN with a U was up to 1.5 eV too narrow. We have tested no fluoride, whose gap may be several eV too narrow."], "caution": "Some of these results are doubtful; see the notes after them.", "values": {"formation_energy_eV_per_atom": -2.734, "energy_above_hull_meV_per_atom": 200, "band_gap_eV": 2.55, "gap_is_direct": true, "least_direct_gap_eV": 2.55, "density_g_per_cm3": 3.69, "volume_Å3_per_atom": 15.07, "magnetic_order": "none", "dimensions_of_bonding": 1, "is_polar": false, "nearest_neighbours_Å": {"Ti–F": 1.87, "Ga–F": 2.16}, "neighbours": {"Ga": "3 F (1 at 2.16 and 2 at 2.37 Å) [distorted GaF₃ trigonal pyramid]", "Ti": "6 F (4 at 1.87 and 2 at 1.89 Å) [TiF₆ octahedron]", "F1": "1 Ti at 1.89 Å and 1 Ga at 2.16 Å (Ti–F–Ga 177°)", "F2": "1 Ti at 1.87 Å and 1 Ga at 2.37 Å (Ti–F–Ga 103°)"}, "shortest_distances_of_other_pairs_Å": {"Ga–Ti": 3.33, "Ga–Ga": 3.48}, "lowest_mixture_of_other_formulas": [{"formula": "GaF3", "space_group": "R-3c", "share_of_atoms": 0.444, "formation_energy_eV_per_atom": -2.923, "structure_is_from": "the Materials Project"}, {"formula": "TiF3", "space_group": "C2/c", "share_of_atoms": 0.444, "formation_energy_eV_per_atom": -3.678, "structure_is_from": "the Materials Project"}, {"formula": "Ga", "share_of_atoms": 0.111}], "energy_above_that_mixture_meV_per_atom": 200, "lower_form_from_a_second_start": {"space_group": "C2/m", "cell": {"a": 9.096, "b": 5.385, "c": 5.775, "beta": 88.63}, "sites": [["Ga", "4i", 0.3376, 0, 0.4127], ["Ti", "2a", 0, 0, 0], ["F", "4i", 0.1217, 0, 0.257], ["F", "8j", 0.1162, 0.2469, 0.8564]]}}, "structure": {"cell": {"a": 8.799, "b": 6.506, "c": 4.739, "beta": 91.48}, "sites": [["Ga", "4i", 0.3177, 0, 0.6333], ["Ti", "2a", 0, 0, 0], ["F", "4i", 0.1434, 0, 0.3034], ["F", "8j", 0.1173, 0.1985, 0.8196]], "relaxed_in": "r²SCAN+U+rVV10 (U = 1.4 eV on Ti)", "before_relaxation": {"source": "a calculated one from the Alexandria database", "space_group": "C2/m", "cell": {"a": 9.339, "b": 6.387, "c": 4.94, "beta": 91.24}, "sites": [["Ga", "4i", 0.305, 0, 0.6338], ["Ti", "2a", 0, 0, 0], ["F", "4i", 0.1341, 0, 0.2958], ["F", "8j", 0.1122, 0.2057, 0.827]]}}, "notes_on_the_results": {"notes": ["Through its 3 F, Ga shares an edge with 1 Ti, and a corner with 1 Ti. Through its 6 F, Ti shares edges with 2 Ga, and corners with 2 Ga.", "The strongest bonds, judged by their lengths, form chains, and the shortest contact between those is F–F at 2.94 Å.", "Started from a learned potential's guess instead, DFT relaxes the crystal into another form, with space group C2/m and 15.71 Å³ per atom, which is 23 meV per atom lower, and which the energy above the hull doesn't count.", "Neighbours in that form: Ga has 3 F (2 at 2.10 and 1 at 2.18 Å) [GaF₃ trigonal pyramid]. Ti has 6 F (2 at 1.87 and 4 at 1.88 Å) [TiF₆ octahedron]. F1 has 1 Ti at 1.87 Å and 1 Ga at 2.18 Å (Ti–F–Ga 152°). F2 has 1 Ti at 1.88 Å and 1 Ga at 2.10 Å (Ti–F–Ga 152°). The shortest Ga–Ga distance is 3.14 Å and Ga–Ti 3.87 Å.", "In that form the strongest bonds, judged by their lengths, form layers, and the shortest contact between those is Ga–Ga at 3.14 Å.", "The other values and the later notes are of the crystal, and not of that form.", "No moments survive from a start with parallel spins.", "Occupations of the d shells' natural orbitals, out of 1 for each spin, with U = 1.4 eV on Ti: Ti, 0.26 × 2, 0.16, 0.15 × 2 in both spins.", "The band gap is direct, at Γ. The valence bands are as high at a point near k = (0, 0.2, 0), to within 0.01 eV. The conduction bands are as low at the zone-boundary point k = (1, 0, −0.5), to within 0.01 eV. Here k is in the reciprocal axes of the conventional cell."]}, "run_times": {"relaxation_and_ground_state": ["The learned potential PET-MAD, first guess at the structure, which DFT may not use (9 atoms): 16 s on 4 vCPUs (AMD EPYC).", "r²SCAN+U+rVV10 single point, 3 runs (9 atoms): from 12 s (64 k-points, spin-polarised) to 20 s (60 k-points, spin-polarised) on 4 vCPUs (Intel Xeon), summing to 48 s.", "r²SCAN+U+rVV10 relaxation, 3 runs (9 atoms): from 10 s (288 k-points, 2 steps) to 20 s (128 k-points, 10 steps) on 16 vCPUs (Intel Xeon), summing to 47 s.", "r²SCAN+U+rVV10 relaxation, 3 runs (9 atoms): from 13 s (36 k-points, 6 steps) to 30 s (72 k-points, 7 steps) on 4 vCPUs (Intel Xeon), summing to 59 s.", "r²SCAN+U+rVV10 single point with band energies, 2 runs (9 atoms, 288 k-points): 7 s (bands at 117 k-points) and 7 s (bands at 39 k-points) on 16 vCPUs.", "Together these used 24 vCPU-minutes."]}}